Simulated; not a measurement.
{"formula": "KO2", "space_group": "Immm", "property": "electric field gradients and quadrupole couplings", "method": {"name": "r²SCAN", "program": "dft", "known_error": "These runs use the DFT code's usual PAW data, as the ground state did."}, "notes": ["The gradients are for atoms at rest. Vzz is the tensor's principal value of largest size. A coupling is the size of eQVzz/h, for the isotope's tabulated quadrupole moment Q (Stone, IAEA, INDC(NDS)-0833, 2021).", "The gradients are those of the magnetic state, whose order, uneven filling of the orbitals or slight distortion can give a site a gradient or an asymmetry that the structure's symmetry forbids. Where it makes a site's atoms differ, the largest is given. An NQR line leaves out the hyperfine field of that order, which would split it.", "The remaining notes are on the crystal's structure and ground state.", "Where the moments lie on non-metals, the gap in r²SCAN can be far narrower than a hybrid functional's.", "r²SCAN can choose the wrong magnetic order, or give one to a crystal that really has none."], "caution": "Some of these results are doubtful; see the notes after them.", "structure": {"cell": {"a": 3.688, "b": 4.07, "c": 6.714}, "sites": [["K", "2a", 0, 0, 0], ["O", "4i", 0, 0, 0.4007]], "relaxed_in": "r²SCAN", "starting_structure": "a measured one from the Crystallography Open Database"}, "values": {"sites": {"K": {"Vzz_1e21_V_per_m2": 0.86, "asymmetry": 0.29, "Vzz_axis": "along a", "isotope": "39K", "quadrupole_coupling_size_MHz": 1.25, "highest_NQR_line_MHz": 0.636}, "O": {"Vzz_1e21_V_per_m2": -23.7, "asymmetry": 0.9, "isotope": "17O", "quadrupole_coupling_size_MHz": 14.7, "highest_NQR_line_MHz": 3.95}}}, "ground_state": {"method": "r²SCAN", "program": "dft", "energy_above_hull_meV_per_atom": 0, "magnetic_order": "ferromagnetic", "kind_of_order_is_decided_in_this_method": false}, "notes_on_the_results": {"notes": ["Where the asymmetry is near 1, Vzz's sign and axis say little.", "The remaining notes are on the crystal's structure and ground state.", "Its volume ends 8% smaller than in the measured structure from which it began, which is beyond the usual error.", "The crystal's relaxation began in space group I4/mmm with 3 atoms in the primitive cell, and didn't keep that symmetry.", "The magnetic order is undecided, since the lowest states are too close to rank with confidence."]}, "run_times": {"this_property": ["r²SCAN single point with electric field gradients (6 atoms, 4,356 k-points, spin-polarised): 41 s on 16 vCPUs (Intel Xeon).", "r²SCAN single point with electric field gradients on a coarser k-mesh as a check (6 atoms, 1,920 k-points, spin-polarised): 60 s on 4 vCPUs (Intel Xeon).", "Together these used 15 vCPU-minutes."]}}